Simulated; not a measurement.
{"formula": "Ag2MgGeS4", "space_group": "I-4", "property": "point defect", "of": {"defect": "Ag vacancy", "site": ["Ag", "2c", 0, 0.5, 0.25]}, "method": {"name": "DD-RSH-CAM supercell at one k-point, with the atoms held where r²SCAN left them after a search in PBEsol, and corrected for its size", "program": "VASP 6.6.1, with our DFT code for the band gap and the permittivities, and pydefect 0.10.1 for the correction", "known_error": "This sort of defect wasn't checked systematically, but donors' levels deeper than 0.1 eV were 0.4 eV from measured ones on average, and anion vacancies' 0.2 eV."}, "notes": ["Charges from +1 to −1 were calculated, in a supercell of 48 atoms whose images lie 10.6 Å apart. There, at one mean-value k-point, away from Γ, VASP relaxed nine defect structures with PBEsol, and then, with r²SCAN, the best at each charge that the defect held. A relaxation stops, often at its first step in the second functional, once it is predicted to gain under 4 meV more in the first or 8 meV in the second, and that gain is counted. One that runs out of steps may have up to 50 meV left. The size correction (after Kumagai and Oba) uses a static permittivity of 7.9 to 8.3 by axis. Of two sites it is on the one that is lowest at a charge of −1, by 0.10 eV in PBEsol. Its other charges were started only there, and on another site its levels may differ.", "Only the nearest neighbours are listed, so longer bonds may be left out.", "The remaining notes are on the crystal's structure and ground state.", "r²SCAN puts Cu's and Ag's filled d levels too high, so such a compound's gap is typically 0.6 to 1.1 eV too narrow, and can close."], "caution": "Some of these results are doubtful; see the notes after them.", "values": {"host_band_gap_eV": 3.08, "stable_charges": null, "transition_levels": [{"charges": "+1/-1", "above_valence_band_eV": null, "below_conduction_band_eV": null}]}, "structure": {"cell": {"a": 5.754, "c": 10.812}, "sites": [["Ag", "2a", 0, 0, 0], ["Ag", "2c", 0, 0.5, 0.25], ["Mg", "2b", 0, 0, 0.5], ["Ge", "2d", 0, 0.5, 0.75], ["S", "8g", 0.217, 0.2689, 0.6314]], "relaxed_in": "r²SCAN", "starting_structure": "a calculated one, made by putting other elements into a structure from the Materials Project or the Crystallography Open Database and relaxing it with the learned potential PET-OMat"}, "ground_state": {"method": "r²SCAN", "program": "our DFT code", "energy_above_hull_meV_per_atom": 3, "magnetic_order": "none"}, "notes_on_the_results": {"notes": ["VASP then ran DD-RSH-CAM on three of the defect's structures and on the perfect cell, with the atoms held. Those are the states that were stable in r²SCAN or might become so, and the hybrid hasn't tested any other charge. The valence-band top is the perfect cell's highest level, moved by r²SCAN's step from its k-point to the true top, and the gap of 3.1 eV is DD-RSH-CAM's by our DFT code. DD-RSH-CAM's share of exact exchange falls from 100% at short range to 18% at long range, which is the inverse of the crystal's electronic permittivity, and is half way between at 0.4 Å.", "As the Fermi level rises through the gap, the defect's charge seems to go from +1 to −1. (+1/−1) isn't settled: at a charge of 0, the search for a trapped hole found only one that has at most a quarter of its orbital on any one atom, and whose depth this method can't give. Such a carrier can still be a small polaron that one atom shares with its neighbours. By r²SCAN or r²SCAN+rVV10, with the self-interaction taken out, most that we examined had over two thirds of their orbital on seven atoms. Whatever that state's energy, the charges +1 and −1 cross 0.55 eV above the valence-band top and 2.54 eV below the conduction-band bottom, so the acceptor level is at least that deep. The charge of +1 may not be stable at all, since the state at a charge of 0 may lie lower.", "Counting from the valence-band top, the study from r²SCAN's energies, in HSE06's gap of 2.4 eV, has (0/−1) not settled.", "At a charge of −1, its 4 nearest S (at first 2.59 Å away) move about 0.1 Å inwards. At a charge of +1, one S atom nearby moves 1.1 Å, and then has 1 S at 2.07 Å and 1 Ge at 2.39 Å, while one other S atom moves 0.9 Å.", "In DD-RSH-CAM some of the charge is in a band at a charge of 0, so that state is left out.", "These further numbers aren't settled. A state at a charge of 0 isn't counted, since some of the charge is in a band. If it is counted, then by DD-RSH-CAM's own states, at +1, 0 and −1, the metastable (0/−1) lies 0.42 eV above the valence-band top. The energy of a hole in a wide orbital depends on the cell. At its one k-point, the perfect crystal's highest filled level lies 0.05 eV below the valence-band top, and the hole gains up to 0.31 eV by exchange with itself.", "The study in r²SCAN has these doubts, which the hybrid hasn't tested. With the Fermi level at the valence-band top, Mg on Ag's site and a distant vacancy of Mg together cost 1.0 eV less, so there this vacancy may turn into such a pair."]}, "run_times": {"this_property": ["Our DFT code, r²SCAN DFPT permittivity and Born charges with their ground state (8 atoms, 75 k-points, further k-points of its own for the field's response): 20 s on 16 vCPUs (AMD EPYC).", "Our DFT code, RPA@r²SCAN dielectric matrix at one q-point with its ground state (8 atoms, 4 k-points, 747 empty bands, 150 eV screening cutoff): 18 s on 16 vCPUs (AMD EPYC).", "Our DFT code, DD-RSH-CAM single point (8 atoms, 4×4×4 k-mesh): 33 s on 16 vCPUs (AMD EPYC).", "Our DFT code, DD-RSH-CAM's screened stand-in single point with band energies (8 atoms, 4×4×4 k-mesh, bands at 1 k-point): 40 s on 16 vCPUs (AMD EPYC).", "Our DFT code, r²SCAN single point (8 atoms, 4×4×4 k-mesh): 7 s on 4 vCPUs (AMD EPYC).", "Our DFT code, HSE06 single point with band energies (8 atoms, 4×4×4 k-mesh, bands at 1 k-point): 36 s on 16 vCPUs (AMD EPYC).", "Our DFT code, r²SCAN single point with band energies (8 atoms, 5×5×5 k-mesh, bands at 4 k-points): 7 s on 4 vCPUs (AMD EPYC).", "Our DFT code, r²SCAN DFPT Γ-point phonons, permittivity and Born charges with their ground state (8 atoms, 75 k-points, further k-points of its own for the field's response): 33 s on 16 vCPUs (AMD EPYC).", "pydefect, finite-size charge corrections, 14 runs: 2 to 3 s each on 4 vCPUs, summing to 29 s.", "Its runs, timed or not, include those on the perfect crystal, and the semilocal search for the defect's structures."]}}